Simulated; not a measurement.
{"formula": "Y5SeS5", "space_group": "C2/m", "property": "plasma frequency and Fermi velocity", "method": {"name": "r²SCAN", "program": "The DFT code and BoltzTraP2 26.3.1", "known_error": "In our tests on 28 metals, its plasma frequencies missed the measured ones by 13% in the median and were mostly too high, most of all in the magnets Fe and FeSn, at 1.7 and 2.6 times the measured."}, "notes": ["BoltzTraP2 interpolated the bands from 1690 irreducible k-points. The sums over the Fermi surface are at 300 K, without spin–orbit coupling. The plasma frequency is Drude's, unscreened. All electrons are taken to have one mean free path λ, which isn't calculated. Correlations that make electrons heavier are left out."], "values": {"plasma_frequency_eV": 4.22, "rms_fermi_velocity_1e5_m_per_s": 7.29, "resistivity_times_mean_free_path_1e-16_ohm_m2": 20.9, "lowest_plasma_frequency_eV": 3.32, "highest_plasma_frequency_eV": 4.8, "resistivity_times_mean_free_path_along_best_axis_1e-16_ohm_m2": 17.1, "resistivity_times_mean_free_path_along_worst_axis_1e-16_ohm_m2": 30.4}, "structure": {"cell": {"a": 12.426, "b": 5.556, "c": 7.875, "beta": 108.24}, "sites": [["Y", "2a", 0, 0, 0], ["Y", "4i", 0.3322, 0, 0.6561], ["Y", "4i", 0.3378, 0, 0.1794], ["Se", "2b", 0, 0.5, 0], ["S", "2d", 0, 0.5, 0.5], ["S", "4i", 0.1666, 0, 0.3314], ["S", "4i", 0.1723, 0, 0.8413]], "relaxed_in": "r²SCAN", "starting_structure": "a calculated one from the Alexandria database"}, "ground_state": {"method": "r²SCAN", "program": "dft", "energy_above_hull_meV_per_atom": 33, "magnetic_order": "none"}, "notes_on_the_results": {"notes": ["The plasma frequency is 4.80 eV along b, 4.41 at 13° from the normal to the ab plane and 3.32 at 13° from a, with a root mean square of 4.22. On their own k-mesh, these sums have 0.30 states per eV and atom at the Fermi level.", "The resistivity times λ is 17.1 × 10⁻¹⁶ Ω m² along b, 19.3 at 8° from the normal to the ab plane and 30.4 at 8° from a, with a harmonic mean of 20.9."]}, "run_times": {"this_property": ["r²SCAN single point with band energies, 7 runs (11 atoms, 200 k-points): from 9 s (bands at 86 k-points) to 38 s (bands at 1,690 k-points) on 16 vCPUs (AMD EPYC), summing to 2.5 min.", "BoltzTraP2, band interpolation and Boltzmann transport, 4 runs (11 atoms): from 6 s (6 bands, 86 irreducible k-points) to 20 s (6 bands, 1,690 irreducible k-points) on 4 vCPUs (AMD EPYC), summing to 41 s.", "Together these used 43 vCPU-minutes."]}}